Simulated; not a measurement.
{"subject": "A step of wet etching: the Si–O bond of SiF₃–OGe(OH)₃, attacked in water by HF, with 3 further water molecules", "context": "The cluster is a free molecule that stands for one site of SiGe's oxide, with no lattice to hold it. The etchant is met in dilute HF. Clusters and etchants are crossed systematically, so this needn't be a workable etch, and one step's rate isn't a film's etch rate.", "cluster_smiles": "[OH][Ge]([OH])([OH])[O:2][Si:1](F)(F)F", "etchant_smiles": "[FH:3]", "numbered_atoms": "1 is the centre, 2 leaves it, and 3 or an atom like it attacks. Protons on N, O, S and halogens are free to move, so the names are of the starting forms.", "total_charge": 0, "method": {"search": "A learned potential (OrbMol-v2), with a correction for the solvent that we fitted to DFT, searched at random for the complexes, intermediates and saddles, with protons passing directly or by way of the other molecules. It kept only paths on which the named etchant breaks the named bond, though a water may bind the centre too, and which leave the cluster's other bonds whole. So an attack by another of the molecules, on another bond or on a capping group may be faster. Most of that search ran on a quicker network that we taught to copy the potential, which then refined the lowest. All structures are closed shells, so no path by way of radicals, or of the solid's own electrons and holes, was searched.", "structures_and_vibrations": "B3LYP-D4 in PySCF, in a C-PCM continuum of water with SMD's radii (but at least 2 Å for metals), then converged the lowest candidates, followed each saddle downhill to both its ends by relaxations in short steps, and gave the vibrations, by differences of its forces. Its basis is def2-SVP on H to F, and def2-TZVP on heavier atoms without the main groups' f functions, with diffuse functions on N, chalcogens and halogens. Every structure, vibration and energy here is from DFT or beyond. ", "energies": "Final energies are single points by PySCF, in the def2-TZVPD basis with density fitting, in SMD's continuum of water at 25 °C, with SMD18's radii for Br and I and at least 2 Å for each metal. Elements past Kr have def2's scalar-relativistic core potentials, and there is no other relativity, no spin–orbit coupling and no counterpoise correction. The second continuum is C-PCM, with 1.2 times the van der Waals radii (1.32 Å for H, and at least 2.4 Å for metals) and no surface tensions. The values in a vacuum are on the same structures. There most ions with two or more negative charges don't bind their last electrons, which only the basis holds in. CCSD(T) is a composite estimate of its basis limit in a vacuum, with ωB97M-V's solvation energy added: Hartree–Fock in quadruple zeta, MP2's correlation extrapolated from triple and quadruple zeta (both by PySCF), and Psi4's DLPNO-CCSD(T) less its local MP2 in triple zeta, with its normal cut-offs, but for a tight one on pairs and looser ones on triples. The bases are jun-cc-pV(n+d)Z for H, B to F and Al to Cl, cc-pwCVnZ for the d block, and aug-cc-pwCVnZ less its highest diffuse shell for the heavier p block, with core potentials from Cu on. The d block's outer cores and the heavier p block's d shells are correlated, and other cores are frozen. On 14 small reactions of ours, the local approximation was 0.014 eV (0.6% of their mean size) from canonical CCSD(T) on average, and at most 0.04 eV (3%), and bound every complex a little too weakly.", "charges_and_bond_orders": "Charges, Wiberg's bond orders (both in intrinsic atomic orbitals) and frontier levels are ωB97M-V's in SMD. Atoms are numbered by their lines in that point's own structure, and angles are in degrees.", "free_energies": "A free energy adds to each method's energy the zero-point and thermal terms of a rigid rotor and harmonic oscillator, with Grimme's free-rotor entropy for soft modes, at 1 mol/L. Each state is the lowest arrangement that was found for it, with no symmetry number or entropy of conformers, so values are for one bond. Changes of conformer and of hydrogen bonds, the moves of protons away from an intermediate's centre or within the reactants' and products' complexes, and a metal's uptake of water are all taken to be fast.", "barriers_and_rates": "The barrier is the largest rise in free energy along the path, from the separate reactants, their complex, or any intermediate that is reached before that rise's top. B3LYP-D4, with estimated thermal terms, judges which minima off the path are so reached. But where such a minimum seemed deep enough to raise the barrier, and its way in lay within about 30 kJ/mol of that top, ωB97M-V at 25 °C settles it for all methods. Every method's barrier is along the path that is lowest by ωB97M-V, which needn't be its own lowest. Rates are Eyring's, with no tunnelling or recrossing. The continuum is that of pure water at 25 °C at every temperature, which is a rough stand-in for a hot or concentrated bath, and its own entropy is counted in the energy. Bringing molecules together costs a gas's entropy here, so a barrier from the separate reactants probably grows too fast with temperature, by roughly 15 kJ/mol in 100 K, and these rates give no reliable activation energy."}, "known_errors": "These calculations missed their check against measurements, in every method. On 31 measured rates of molecules in water, ωB97M-V's barriers are 13 kJ/mol (17%) off on average, which is over a hundredfold in rate. It orders 49 of 53 clearly different pairs of molecules' rates rightly, but its differences are about as far off as the measured ones are large. Against 19 etch rates of Si, Ge and their compounds, each taken as one site's barrier, it's 27 kJ/mol (30%) off, and orders only 16 of 21 clear pairs rightly, so it doesn't predict selectivities. Its 22 activation energies are 30 kJ/mol (51%) too low on average. No molecule tested an oxidation, fluoride's attack on Si, or any bond of Si or Ge but Si–O, and nothing tested HfO₂, ZrO₂, a low-k film or any III–V compound but AlN. For Si–O bonds, ωB97M-V's barriers are 13 kJ/mol (19%) too high on average for four methylsiloxanes with H₃O⁺ and OH⁻, but 30 (30%) too low against six etch rates of silica. In our own tests, three new searches in place of the one, with an earlier and less thorough way of following them up, moved 102 barriers by 4 kJ/mol (6%) on average, 13 of them by over 10, and by at most 26. Converging and vibrating the structures again in a triple-zeta basis on every atom moved 21 smaller cases' barriers by 1.2 kJ/mol (1.4%) on average, and by at most 4. The forces leave out the grid's response. Adding it, on a finer grid, moved 34 structures' free energies by 0.3 kJ/mol on average (0.4% of a typical barrier), and by at most 3.", "separate_reactants": {"about": "The zero of every level is the cluster alone at 1 mol/L, and the etchant together with its waters at 1 mol/L, each in the continuum.", "cluster": {"centre": "Si6", "centre's_charge": 2.15, "centre's_neighbours": [{"atoms": "Si6–O5", "group": "O(Ge), which leaves", "length_ang": 1.58, "bond_order": 0.82, "charge": -0.99, "hydrogen_bonds_accepted": 0}, {"atoms": "Si6–F7", "group": "F", "length_ang": 1.585, "bond_order": 0.66, "charge": -0.57, "hydrogen_bonds_accepted": 0, "angle_from_the_leaving_atom": 110}, {"atoms": "Si6–F8", "group": "F", "length_ang": 1.587, "bond_order": 0.66, "charge": -0.57, "hydrogen_bonds_accepted": 0, "angle_from_the_leaving_atom": 113}, {"atoms": "Si6–F9", "group": "F", "length_ang": 1.586, "bond_order": 0.66, "charge": -0.57, "hydrogen_bonds_accepted": 0, "angle_from_the_leaving_atom": 113}], "highest_filled_eV": -11.85, "lowest_empty_eV": 0.317}, "etchant_with_its_waters": {"molecules": "HF + 3 H₂O", "highest_filled_eV": -11.694}}, "mechanism": "associative: the centre takes a new group, and the bond breaks afterwards", "lowest_path_found": [{"point": "the reactants' complex", "molecules": "GeSiH₃O₄F₃ + HF + 3 H₂O", "free_energy_at_25_C_kJ_per_mol": {"ωB97M-V": 16.4, "PBE0-D3(BJ)": 13.4, "r²SCAN-D4": 9.5, "LC-ωPBE-D3(BJ)": 18.1, "ωB97M-V in C-PCM": 19.2}, "energy_without_thermal_terms_by_ωB97M-V_kJ_per_mol": -43.1, "centre": "Si6", "centre's_charge": 2.13, "centre's_neighbours": [{"atoms": "Si6–O5", "group": "O(Ge), which leaves", "length_ang": 1.576, "bond_order": 0.83, "charge": -0.98, "hydrogen_bonds_accepted": 0}, {"atoms": "Si6–F7", "group": "F", "length_ang": 1.589, "bond_order": 0.65, "charge": -0.57, "hydrogen_bonds_accepted": 0, "angle_from_the_leaving_atom": 111}, {"atoms": "Si6–F8", "group": "F", "length_ang": 1.586, "bond_order": 0.66, "charge": -0.57, "hydrogen_bonds_accepted": 0, "angle_from_the_leaving_atom": 114}, {"atoms": "Si6–F9", "group": "F", "length_ang": 1.585, "bond_order": 0.66, "charge": -0.57, "hydrogen_bonds_accepted": 0, "angle_from_the_leaving_atom": 112}]}, {"point": "saddle 1", "what": "Between the two ends of its descents, Si6–F10 forms.", "unstable_mode_per_cm": "66i", "that_mode_mostly_changes": ["Si6–F10"], "free_energy_at_25_C_kJ_per_mol": {"ωB97M-V": 32.6, "PBE0-D3(BJ)": 31.9, "r²SCAN-D4": 22.5, "LC-ωPBE-D3(BJ)": 35.0, "ωB97M-V in C-PCM": 42.5}, "energy_without_thermal_terms_by_ωB97M-V_kJ_per_mol": -35.4, "centre": "Si6", "centre's_charge": 2.1, "centre's_neighbours": [{"atoms": "Si6–O5", "group": "O(Ge), which leaves", "length_ang": 1.583, "bond_order": 0.81, "charge": -0.98, "hydrogen_bonds_accepted": 0}, {"atoms": "Si6–F7", "group": "F", "length_ang": 1.588, "bond_order": 0.65, "charge": -0.57, "hydrogen_bonds_accepted": 0, "angle_from_the_leaving_atom": 117}, {"atoms": "Si6–F8", "group": "F", "length_ang": 1.606, "bond_order": 0.62, "charge": -0.59, "hydrogen_bonds_accepted": 0, "angle_from_the_leaving_atom": 105}, {"atoms": "Si6–F9", "group": "F", "length_ang": 1.589, "bond_order": 0.65, "charge": -0.57, "hydrogen_bonds_accepted": 0, "angle_from_the_leaving_atom": 117}, {"atoms": "Si6–F10", "group": "F", "length_ang": 2.58, "bond_order": 0.11, "charge": -0.63, "hydrogen_bonds_accepted": 2, "angle_from_the_leaving_atom": 82}]}, {"point": "intermediate 1", "what": "an adduct", "molecules": "GeSiH₃O₄F₄⁻ + H₃O⁺ + 2 H₂O", "free_energy_at_25_C_kJ_per_mol": {"ωB97M-V": -7.8, "PBE0-D3(BJ)": -6.7, "r²SCAN-D4": -14.0, "LC-ωPBE-D3(BJ)": -7.2, "ωB97M-V in C-PCM": 2.0}, "energy_without_thermal_terms_by_ωB97M-V_kJ_per_mol": -78.6, "centre": "Si6", "centre's_charge": 2.05, "centre's_neighbours": [{"atoms": "Si6–O5", "group": "O(Ge), which leaves", "length_ang": 1.652, "bond_order": 0.69, "charge": -0.98, "hydrogen_bonds_accepted": 0}, {"atoms": "Si6–F7", "group": "F", "length_ang": 1.688, "bond_order": 0.53, "charge": -0.64, "hydrogen_bonds_accepted": 0, "angle_from_the_leaving_atom": 93}, {"atoms": "Si6–F8", "group": "F", "length_ang": 1.628, "bond_order": 0.61, "charge": -0.6, "hydrogen_bonds_accepted": 0, "angle_from_the_leaving_atom": 120}, {"atoms": "Si6–F9", "group": "F", "length_ang": 1.632, "bond_order": 0.6, "charge": -0.6, "hydrogen_bonds_accepted": 0, "angle_from_the_leaving_atom": 121}, {"atoms": "Si6–F10", "group": "F", "length_ang": 1.727, "bond_order": 0.48, "charge": -0.61, "hydrogen_bonds_accepted": 1, "angle_from_the_leaving_atom": 89}]}, {"point": "saddle 2", "what": "Between the two ends of its descents, Si6–O13 forms and H20 moves from O12 to O11.", "unstable_mode_per_cm": "73i", "that_mode_mostly_changes": ["Si6–O13"], "free_energy_at_25_C_kJ_per_mol": {"ωB97M-V": 12.9, "PBE0-D3(BJ)": 19.7, "r²SCAN-D4": 6.1, "LC-ωPBE-D3(BJ)": 16.8, "ωB97M-V in C-PCM": 22.5}, "energy_without_thermal_terms_by_ωB97M-V_kJ_per_mol": -53.9, "centre": "Si6", "centre's_charge": 2.03, "centre's_neighbours": [{"atoms": "Si6–O5", "group": "O(Ge), which leaves", "length_ang": 1.711, "bond_order": 0.61, "charge": -0.94, "hydrogen_bonds_accepted": 1}, {"atoms": "Si6–F7", "group": "F", "length_ang": 1.695, "bond_order": 0.51, "charge": -0.61, "hydrogen_bonds_accepted": 0, "angle_from_the_leaving_atom": 88}, {"atoms": "Si6–F8", "group": "F", "length_ang": 1.667, "bond_order": 0.55, "charge": -0.63, "hydrogen_bonds_accepted": 0, "angle_from_the_leaving_atom": 88}, {"atoms": "Si6–F9", "group": "F", "length_ang": 1.628, "bond_order": 0.59, "charge": -0.61, "hydrogen_bonds_accepted": 0, "angle_from_the_leaving_atom": 106}, {"atoms": "Si6–F10", "group": "F", "length_ang": 1.648, "bond_order": 0.58, "charge": -0.61, "hydrogen_bonds_accepted": 0, "angle_from_the_leaving_atom": 150}, {"atoms": "Si6–O13", "group": "OH₂", "length_ang": 2.858, "bond_order": 0.07, "charge": -0.73, "hydrogen_bonds_accepted": 1, "angle_from_the_leaving_atom": 75}], "other_changing_bonds": [{"atoms": "O11–H20", "length_ang": 1.092, "bond_order": 0.54}, {"atoms": "O12–H20", "length_ang": 1.369, "bond_order": 0.29}]}, {"point": "intermediate 2", "what": "an adduct", "molecules": "GeSiH₅O₅F₄⁻ + H₃O⁺ + H₂O", "free_energy_at_25_C_kJ_per_mol": {"ωB97M-V": -2.9, "PBE0-D3(BJ)": 5.9, "r²SCAN-D4": -8.1, "LC-ωPBE-D3(BJ)": -0.7, "ωB97M-V in C-PCM": 9.9}, "energy_without_thermal_terms_by_ωB97M-V_kJ_per_mol": -70.9, "centre": "Si6", "centre's_charge": 1.99, "centre's_neighbours": [{"atoms": "Si6–O5", "group": "O(Ge), which leaves", "length_ang": 1.8, "bond_order": 0.49, "charge": -0.9, "hydrogen_bonds_accepted": 1}, {"atoms": "Si6–F7", "group": "F", "length_ang": 1.666, "bond_order": 0.55, "charge": -0.63, "hydrogen_bonds_accepted": 0, "angle_from_the_leaving_atom": 92}, {"atoms": "Si6–F8", "group": "F", "length_ang": 1.678, "bond_order": 0.52, "charge": -0.64, "hydrogen_bonds_accepted": 0, "angle_from_the_leaving_atom": 88}, {"atoms": "Si6–F9", "group": "F", "length_ang": 1.673, "bond_order": 0.54, "charge": -0.64, "hydrogen_bonds_accepted": 0, "angle_from_the_leaving_atom": 174}, {"atoms": "Si6–F10", "group": "F", "length_ang": 1.691, "bond_order": 0.5, "charge": -0.62, "hydrogen_bonds_accepted": 0, "angle_from_the_leaving_atom": 88}, {"atoms": "Si6–O12", "group": "OH₂", "length_ang": 1.967, "bond_order": 0.35, "charge": -0.69, "hydrogen_bonds_accepted": 0, "angle_from_the_leaving_atom": 88}], "imaginary_modes_counted_as_real_per_cm": ["58i"]}, {"point": "saddle 3", "what": "Between the two ends of its descents, H17 moves from O13 to O5.", "unstable_mode_per_cm": "489i", "that_mode_mostly_changes": ["O13–H17", "O5–H17"], "free_energy_at_25_C_kJ_per_mol": {"ωB97M-V": -2.0, "PBE0-D3(BJ)": 5.9, "r²SCAN-D4": -8.4, "LC-ωPBE-D3(BJ)": -0.4, "ωB97M-V in C-PCM": 8.9}, "energy_without_thermal_terms_by_ωB97M-V_kJ_per_mol": -70.4, "centre": "Si6", "centre's_charge": 2.0, "centre's_neighbours": [{"atoms": "Si6–O5", "group": "OH(Ge), which leaves", "length_ang": 1.832, "bond_order": 0.45, "charge": -0.86, "hydrogen_bonds_accepted": 0}, {"atoms": "Si6–F7", "group": "F", "length_ang": 1.67, "bond_order": 0.53, "charge": -0.64, "hydrogen_bonds_accepted": 0, "angle_from_the_leaving_atom": 88}, {"atoms": "Si6–F8", "group": "F", "length_ang": 1.667, "bond_order": 0.55, "charge": -0.63, "hydrogen_bonds_accepted": 0, "angle_from_the_leaving_atom": 175}, {"atoms": "Si6–F9", "group": "F", "length_ang": 1.689, "bond_order": 0.5, "charge": -0.62, "hydrogen_bonds_accepted": 0, "angle_from_the_leaving_atom": 87}, {"atoms": "Si6–F10", "group": "F", "length_ang": 1.663, "bond_order": 0.55, "charge": -0.63, "hydrogen_bonds_accepted": 0, "angle_from_the_leaving_atom": 91}, {"atoms": "Si6–O12", "group": "OH₂", "length_ang": 1.947, "bond_order": 0.36, "charge": -0.68, "hydrogen_bonds_accepted": 0, "angle_from_the_leaving_atom": 88}], "other_changing_bonds": [{"atoms": "O5–H17", "length_ang": 1.19, "bond_order": 0.43}, {"atoms": "O13–H17", "length_ang": 1.226, "bond_order": 0.4}]}, {"point": "intermediate 3", "what": "an adduct", "molecules": "GeSiH₆O₅F₄ + 2 H₂O", "free_energy_at_25_C_kJ_per_mol": {"ωB97M-V": -4.8, "PBE0-D3(BJ)": 8.5, "r²SCAN-D4": -4.0, "LC-ωPBE-D3(BJ)": 0.5, "ωB97M-V in C-PCM": 9.1}, "energy_without_thermal_terms_by_ωB97M-V_kJ_per_mol": -83.5, "centre": "Si6", "centre's_charge": 2.0, "centre's_neighbours": [{"atoms": "Si6–O5", "group": "OH(Ge), which leaves", "length_ang": 1.871, "bond_order": 0.41, "charge": -0.8, "hydrogen_bonds_accepted": 0}, {"atoms": "Si6–F7", "group": "F", "length_ang": 1.663, "bond_order": 0.55, "charge": -0.63, "hydrogen_bonds_accepted": 0, "angle_from_the_leaving_atom": 90}, {"atoms": "Si6–F8", "group": "F", "length_ang": 1.661, "bond_order": 0.55, "charge": -0.63, "hydrogen_bonds_accepted": 0, "angle_from_the_leaving_atom": 175}, {"atoms": "Si6–F9", "group": "F", "length_ang": 1.69, "bond_order": 0.5, "charge": -0.62, "hydrogen_bonds_accepted": 0, "angle_from_the_leaving_atom": 86}, {"atoms": "Si6–F10", "group": "F", "length_ang": 1.663, "bond_order": 0.54, "charge": -0.63, "hydrogen_bonds_accepted": 0, "angle_from_the_leaving_atom": 86}, {"atoms": "Si6–O11", "group": "OH₂", "length_ang": 1.906, "bond_order": 0.39, "charge": -0.69, "hydrogen_bonds_accepted": 0, "angle_from_the_leaving_atom": 88}]}, {"point": "saddle 4", "what": "Between the two ends of its descents, H18 moves from O11 to O13.", "unstable_mode_per_cm": "471i", "that_mode_mostly_changes": ["O13–H18", "O11–H18"], "free_energy_at_25_C_kJ_per_mol": {"ωB97M-V": 8.0, "PBE0-D3(BJ)": 14.4, "r²SCAN-D4": 1.9, "LC-ωPBE-D3(BJ)": 9.9, "ωB97M-V in C-PCM": 22.6}, "energy_without_thermal_terms_by_ωB97M-V_kJ_per_mol": -58.6, "note": "By ωB97M-V, with the thermal terms, it lies under a neighbouring minimum, and so is no barrier from that side.", "centre": "Si6", "centre's_charge": 2.0, "centre's_neighbours": [{"atoms": "Si6–O5", "group": "OH(Ge), which leaves", "length_ang": 1.994, "bond_order": 0.33, "charge": -0.78, "hydrogen_bonds_accepted": 0}, {"atoms": "Si6–F7", "group": "F", "length_ang": 1.658, "bond_order": 0.56, "charge": -0.63, "hydrogen_bonds_accepted": 0, "angle_from_the_leaving_atom": 180}, {"atoms": "Si6–F8", "group": "F", "length_ang": 1.694, "bond_order": 0.5, "charge": -0.61, "hydrogen_bonds_accepted": 1, "angle_from_the_leaving_atom": 86}, {"atoms": "Si6–F9", "group": "F", "length_ang": 1.667, "bond_order": 0.55, "charge": -0.63, "hydrogen_bonds_accepted": 0, "angle_from_the_leaving_atom": 85}, {"atoms": "Si6–F10", "group": "F", "length_ang": 1.683, "bond_order": 0.51, "charge": -0.61, "hydrogen_bonds_accepted": 1, "angle_from_the_leaving_atom": 85}, {"atoms": "Si6–O11", "group": "OH₂", "length_ang": 1.783, "bond_order": 0.5, "charge": -0.77, "hydrogen_bonds_accepted": 0, "angle_from_the_leaving_atom": 87}], "other_changing_bonds": [{"atoms": "O11–H18", "length_ang": 1.196, "bond_order": 0.43}, {"atoms": "O13–H18", "length_ang": 1.219, "bond_order": 0.41}]}, {"point": "intermediate 4", "what": "an adduct", "molecules": "GeSiH₅O₅F₄⁻ + H₃O⁺ + H₂O", "free_energy_at_25_C_kJ_per_mol": {"ωB97M-V": 14.8, "PBE0-D3(BJ)": 22.4, "r²SCAN-D4": 10.3, "LC-ωPBE-D3(BJ)": 18.4, "ωB97M-V in C-PCM": 30.5}, "energy_without_thermal_terms_by_ωB97M-V_kJ_per_mol": -57.7, "centre": "Si6", "centre's_charge": 1.99, "centre's_neighbours": [{"atoms": "Si6–O5", "group": "OH(Ge), which leaves", "length_ang": 2.058, "bond_order": 0.29, "charge": -0.78, "hydrogen_bonds_accepted": 0}, {"atoms": "Si6–F7", "group": "F", "length_ang": 1.659, "bond_order": 0.56, "charge": -0.63, "hydrogen_bonds_accepted": 0, "angle_from_the_leaving_atom": 178}, {"atoms": "Si6–F8", "group": "F", "length_ang": 1.702, "bond_order": 0.5, "charge": -0.61, "hydrogen_bonds_accepted": 1, "angle_from_the_leaving_atom": 86}, {"atoms": "Si6–F9", "group": "F", "length_ang": 1.674, "bond_order": 0.54, "charge": -0.63, "hydrogen_bonds_accepted": 0, "angle_from_the_leaving_atom": 83}, {"atoms": "Si6–F10", "group": "F", "length_ang": 1.689, "bond_order": 0.51, "charge": -0.61, "hydrogen_bonds_accepted": 1, "angle_from_the_leaving_atom": 84}, {"atoms": "Si6–O11", "group": "OH", "length_ang": 1.741, "bond_order": 0.56, "charge": -0.84, "hydrogen_bonds_accepted": 1, "angle_from_the_leaving_atom": 86}]}, {"point": "saddle 5", "what": "Between the two ends of its descents, Si6–O5 breaks.", "unstable_mode_per_cm": "43i", "that_mode_mostly_changes": ["O5–Si6"], "free_energy_at_25_C_kJ_per_mol": {"ωB97M-V": 20.0, "PBE0-D3(BJ)": 26.0, "r²SCAN-D4": 13.9, "LC-ωPBE-D3(BJ)": 25.0, "ωB97M-V in C-PCM": 35.6}, "energy_without_thermal_terms_by_ωB97M-V_kJ_per_mol": -56.0, "centre": "Si6", "centre's_charge": 2.03, "centre's_neighbours": [{"atoms": "Si6–O5", "group": "OH(Ge), which leaves", "length_ang": 2.699, "bond_order": 0.09, "charge": -0.83, "hydrogen_bonds_accepted": 0}, {"atoms": "Si6–F7", "group": "F", "length_ang": 1.627, "bond_order": 0.59, "charge": -0.61, "hydrogen_bonds_accepted": 0, "angle_from_the_leaving_atom": 175}, {"atoms": "Si6–F8", "group": "F", "length_ang": 1.695, "bond_order": 0.52, "charge": -0.61, "hydrogen_bonds_accepted": 1, "angle_from_the_leaving_atom": 83}, {"atoms": "Si6–F9", "group": "F", "length_ang": 1.652, "bond_order": 0.58, "charge": -0.61, "hydrogen_bonds_accepted": 0, "angle_from_the_leaving_atom": 73}, {"atoms": "Si6–F10", "group": "F", "length_ang": 1.679, "bond_order": 0.53, "charge": -0.61, "hydrogen_bonds_accepted": 1, "angle_from_the_leaving_atom": 83}, {"atoms": "Si6–O11", "group": "OH", "length_ang": 1.704, "bond_order": 0.63, "charge": -0.85, "hydrogen_bonds_accepted": 1, "angle_from_the_leaving_atom": 80}]}, {"point": "the products' complex", "molecules": "SiHOF₄⁻ + GeH₄O₄ + H₃O⁺ + H₂O", "free_energy_at_25_C_kJ_per_mol": {"ωB97M-V": 2.0, "PBE0-D3(BJ)": 1.5, "r²SCAN-D4": -4.9, "LC-ωPBE-D3(BJ)": 4.2, "ωB97M-V in C-PCM": 18.1}, "energy_without_thermal_terms_by_ωB97M-V_kJ_per_mol": -72.5, "centre": "Si6", "centre's_charge": 2.06, "centre's_neighbours": [{"atoms": "Si6–O5", "group": "OH(Ge), which leaves", "length_ang": 6.231, "bond_order": 0, "charge": -0.86, "hydrogen_bonds_accepted": 0}, {"atoms": "Si6–F7", "group": "F", "length_ang": 1.628, "bond_order": 0.61, "charge": -0.6, "hydrogen_bonds_accepted": 0}, {"atoms": "Si6–F8", "group": "F", "length_ang": 1.701, "bond_order": 0.5, "charge": -0.61, "hydrogen_bonds_accepted": 1}, {"atoms": "Si6–F9", "group": "F", "length_ang": 1.68, "bond_order": 0.54, "charge": -0.64, "hydrogen_bonds_accepted": 0}, {"atoms": "Si6–F10", "group": "F", "length_ang": 1.644, "bond_order": 0.58, "charge": -0.58, "hydrogen_bonds_accepted": 1}, {"atoms": "Si6–O11", "group": "OH", "length_ang": 1.671, "bond_order": 0.68, "charge": -0.86, "hydrogen_bonds_accepted": 1}]}], "barrier": {"at_25_C_kJ_per_mol": {"ωB97M-V": 32.6, "PBE0-D3(BJ)": 32.7, "r²SCAN-D4": 28.0, "LC-ωPBE-D3(BJ)": 35.0, "ωB97M-V in C-PCM": 42.5}, "range_over_the_methods_kJ_per_mol": 14.5, "that_range_as_percent_of_ωB97M-V's_barrier": 45, "by_ωB97M-V_it_runs": "from the separate reactants to saddle 1", "its_parts_by_ωB97M-V_kJ_per_mol": {"energy_in_a_vacuum": -11.5, "the_continuum": -23.9, "zero_point_energy": 10.2, "thermal_enthalpy": -3.2, "minus_T_times_entropy": 61.0}, "the_same_rise_by_the_structures'_B3LYP-D4_kJ_per_mol": 20.0}, "rates": [{"celsius": 25, "barrier_by_ωB97M-V_kJ_per_mol": 32.6, "log10_of_the_rate_per_second_with_1_mol_per_L_of_etchant": {"ωB97M-V": 7.1, "PBE0-D3(BJ)": 7.1, "r²SCAN-D4": 7.9, "LC-ωPBE-D3(BJ)": 6.7, "ωB97M-V in C-PCM": 5.3}, "log10_of_the_dilute_rate_constant_from_the_separate_reactants_by_ωB97M-V_L_per_mol_s": 7.1}, {"celsius": 80, "barrier_by_ωB97M-V_kJ_per_mol": 44.0, "log10_of_the_rate_per_second_with_1_mol_per_L_of_etchant": {"ωB97M-V": 6.4, "PBE0-D3(BJ)": 6.5, "r²SCAN-D4": 7.9, "LC-ωPBE-D3(BJ)": 6.0, "ωB97M-V in C-PCM": 4.9}}], "another_path": {"mechanism": "associative: the centre takes a new group, and the bond breaks afterwards", "points": ["the reactants' complex", "saddle 1", "intermediate 1", "saddle 2", "intermediate 2", "saddle 3", "intermediate 3", {"point": "saddle 6", "what": "Between the two ends of its descents, Si6–O5 breaks and H18 moves from O11 to O13.", "unstable_mode_per_cm": "28i", "that_mode_mostly_changes": ["O5–Si6"], "free_energy_at_25_C_kJ_per_mol": {"ωB97M-V": 21.4, "PBE0-D3(BJ)": 27.8, "r²SCAN-D4": 16.7, "LC-ωPBE-D3(BJ)": 26.1, "ωB97M-V in C-PCM": 38.5}, "energy_without_thermal_terms_by_ωB97M-V_kJ_per_mol": -53.3, "centre": "Si6", "centre's_charge": 2.04, "centre's_neighbours": [{"atoms": "Si6–O5", "group": "OH(Ge), which leaves", "length_ang": 2.813, "bond_order": 0.07, "charge": -0.84, "hydrogen_bonds_accepted": 0}, {"atoms": "Si6–F7", "group": "F", "length_ang": 1.628, "bond_order": 0.59, "charge": -0.61, "hydrogen_bonds_accepted": 0, "angle_from_the_leaving_atom": 176}, {"atoms": "Si6–F8", "group": "F", "length_ang": 1.698, "bond_order": 0.51, "charge": -0.61, "hydrogen_bonds_accepted": 1, "angle_from_the_leaving_atom": 82}, {"atoms": "Si6–F9", "group": "F", "length_ang": 1.652, "bond_order": 0.58, "charge": -0.61, "hydrogen_bonds_accepted": 0, "angle_from_the_leaving_atom": 74}, {"atoms": "Si6–F10", "group": "F", "length_ang": 1.661, "bond_order": 0.55, "charge": -0.63, "hydrogen_bonds_accepted": 0, "angle_from_the_leaving_atom": 82}, {"atoms": "Si6–O11", "group": "OH", "length_ang": 1.711, "bond_order": 0.62, "charge": -0.84, "hydrogen_bonds_accepted": 1, "angle_from_the_leaving_atom": 80}], "other_changing_bonds": [{"atoms": "O11–H18", "length_ang": 1.473, "bond_order": 0.21}, {"atoms": "O13–H18", "length_ang": 1.047, "bond_order": 0.61}]}, "the products' complex"], "barrier_at_25_C_kJ_per_mol": {"ωB97M-V": 32.6, "PBE0-D3(BJ)": 34.5, "r²SCAN-D4": 30.7, "LC-ωPBE-D3(BJ)": 35.0, "ωB97M-V in C-PCM": 42.5}}, "net_reaction": {"about": "That bond's reaction with the neutral reagent, between separate molecules in the continuum with no explicit water, each at 1 mol/L but for water, which is pure. Against eight measured equilibria, ωB97M-V's net reactions are 28 kJ/mol (109%) too favourable for the four in which HF replaces a borate's OH, and 6 (47%) off on average for the rest. Against the NBS tables (Wagman et al., J. Phys. Chem. Ref. Data 11, Suppl. 2, 1982), ωB97M-V in SMD hydrates a lone HF 14 kJ/mol (43%) too weakly, and a water 4 kJ/mol (16%) too strongly, which by itself makes the side with HF too high.", "smiles": "F + [OH][Ge]([OH])([OH])[O][Si](F)(F)F >> F[Si](F)(F)F + [OH][Ge]([OH])([OH])[OH]", "free_energy_at_25_C_kJ_per_mol": {"ωB97M-V": -15.2, "PBE0-D3(BJ)": -14.6, "r²SCAN-D4": -19.8, "LC-ωPBE-D3(BJ)": -11.6, "CCSD(T)": -18.0, "ωB97M-V in C-PCM": -12.3}, "energy_without_thermal_terms_by_ωB97M-V_kJ_per_mol": -7.1}, "starts_in_the_search": 9824, "doubts": ["Some of these results are doubtful; see the notes after them."], "series": ["SiF₃ bound to a glass's dopant through O, in which what changes is the group that leaves", "SiF₃–OGe(OH)₃ with each etchant"], "structures_ang": {"the separate cluster": ["O -0.639 -1.499 -1.902", "Ge 0.127 -1.012 -0.395", "O -0.055 -2.439 0.616", "O 1.752 -0.330 -0.516", "O -0.787 0.347 0.323", "Si -0.671 1.840 0.829", "F -2.100 2.400 1.221", "F -0.073 2.823 -0.263", "F 0.247 1.987 2.114", "H -0.573 -0.823 -2.597", "H 0.378 -2.349 1.482", "H 2.395 -0.945 -0.910"], "the reactants' complex": ["O -1.691 -1.011 -0.888", "Ge -1.605 0.418 0.130", "O -0.570 1.709 -0.489", "O -3.218 0.971 0.578", "O -0.913 0.004 1.726", "Si -0.315 -1.109 2.668", "F -1.333 -1.491 3.828", "F 0.026 -2.468 1.925", "F 1.002 -0.618 3.401", "F 2.228 -0.739 0.501", "O 0.474 1.057 -2.836", "O 0.844 -1.450 -1.732", "O 1.870 1.634 0.700", "H -0.792 -1.264 -1.232", "H -0.234 1.515 -1.418", "H -3.720 1.317 -0.179", "H 2.092 0.274 0.610", "H 0.660 0.116 -2.607", "H -0.160 1.020 -3.569", "H 1.413 -1.295 -0.945", "H 1.156 -2.273 -2.137", "H 1.828 1.910 1.630", "H 0.958 1.773 0.334"], "saddle 1": ["O -3.536 0.299 -0.001", "Ge -1.776 0.212 -0.026", "O -1.353 -0.635 -1.517", "O -1.112 1.832 0.150", "O -1.196 -0.773 1.345", "Si -0.209 -1.847 1.961", "F -0.428 -3.359 1.527", "F -0.571 -1.900 3.524", "F 1.336 -1.476 2.004", "F 0.598 -1.970 -0.487", "O 2.021 -0.110 -0.942", "O 1.514 1.661 0.974", "O 0.611 0.775 -2.949", "H -3.873 0.949 0.638", "H -0.633 -1.287 -1.281", "H -0.172 1.816 0.459", "H 0.477 1.736 -2.956", "H 1.902 0.546 -0.193", "H 2.031 2.482 0.937", "H 1.618 1.331 1.882", "H 1.411 -0.985 -0.705", "H 1.565 0.306 -1.749", "H -0.226 0.399 -2.593"], "intermediate 1": ["O 2.658 -2.128 -0.101", "Ge 1.177 -1.225 0.247", "O 1.335 -0.150 1.660", "O -0.124 -2.422 0.408", "O 0.562 -0.190 -1.024", "Si 1.076 1.215 -1.724", "F 2.697 0.927 -1.354", "F 1.427 1.259 -3.313", "F 1.132 2.613 -0.885", "F -0.566 1.581 -2.118", "O -2.645 -1.408 0.035", "O -2.211 1.085 -0.113", "O -0.793 1.580 1.933", "H 3.447 -1.560 -0.120", "H 1.704 -0.581 2.449", "H 0.025 -3.091 1.097", "H -1.646 1.269 -0.911", "H -1.769 -1.846 0.165", "H -3.005 -1.780 -0.786", "H -1.635 1.312 0.724", "H -2.399 0.062 -0.088", "H -0.447 2.486 1.922", "H 0.001 0.993 1.898"], "saddle 2": ["O -0.243 2.261 -0.014", "Ge 0.896 1.313 -1.011", "O 0.274 1.168 -2.659", "O 2.513 2.030 -1.089", "O 0.826 -0.367 -0.442", "Si 1.436 -0.968 1.040", "F 2.006 0.590 1.384", "F 0.543 -2.352 0.781", "F 2.894 -1.610 0.704", "F 1.261 -1.195 2.663", "O -1.095 -1.684 -1.539", "O -2.734 -1.265 0.243", "O -1.076 0.227 1.696", "H 0.166 3.044 0.390", "H 0.164 2.028 -3.098", "H 2.955 1.992 -0.223", "H -1.354 -1.205 -2.347", "H -1.221 0.442 2.629", "H -0.274 -1.206 -1.159", "H -1.870 -1.534 -0.784", "H -2.958 -2.081 0.720", "H -2.190 -0.713 0.875", "H -0.916 1.083 1.241"], "intermediate 2": ["O -2.516 -0.616 0.141", "Ge -0.992 -1.052 -0.617", "O -1.479 -1.681 -2.194", "O -0.030 -2.224 0.343", "O 0.125 0.332 -0.659", "Si 1.781 0.322 -1.367", "F 1.341 1.377 -2.578", "F 2.193 1.529 -0.276", "F 3.362 0.206 -1.902", "F 1.347 -1.064 -2.232", "O -0.458 2.203 0.776", "O 2.301 -0.954 0.037", "O -2.158 1.011 2.365", "H -2.407 -0.096 0.973", "H -0.696 -1.829 -2.753", "H -0.233 -3.158 0.168", "H 1.566 -1.579 0.282", "H -1.089 1.822 1.467", "H -1.794 0.605 3.169", "H -0.168 1.344 0.101", "H 2.593 -0.528 0.861", "H 0.341 2.510 1.239", "H -2.932 1.521 2.656"], "saddle 3": ["O 0.065 -1.958 1.669", "Ge -0.891 -0.751 0.770", "O -1.674 0.418 1.846", "O -2.243 -1.371 -0.173", "O 0.384 0.048 -0.192", "Si 1.448 -0.826 -1.400", "F 2.606 0.347 -1.137", "F 2.465 -1.709 -2.382", "F 0.308 -2.073 -1.374", "F 0.726 -0.023 -2.666", "O -2.056 2.909 0.666", "O 2.234 -1.776 0.107", "O 0.320 2.460 -0.322", "H -0.427 -2.757 1.925", "H -1.148 0.616 2.640", "H -1.923 -1.886 -0.934", "H 0.362 1.236 -0.267", "H -0.607 2.726 -0.013", "H -2.095 2.032 1.111", "H 2.950 -1.288 0.549", "H 1.574 -2.019 0.810", "H -2.777 2.900 0.016", "H 0.400 2.743 -1.249"], "intermediate 3": ["O -3.040 0.517 -0.123", "Ge -1.686 -0.439 -0.729", "O -0.942 0.216 -2.187", "O -2.359 -2.046 -0.938", "O -0.417 -0.446 0.589", "Si 1.015 -1.636 0.773", "F 0.110 -2.590 1.790", "F 2.348 -2.626 0.814", "F 0.397 -2.389 -0.608", "F 1.551 -0.640 1.992", "O 2.001 -0.516 -0.413", "O -0.198 1.982 1.518", "O 0.996 1.826 -0.990", "H -2.915 1.471 -0.256", "H -0.247 0.872 -1.943", "H -1.647 -2.708 -0.995", "H 0.352 2.136 2.303", "H 1.652 0.408 -0.634", "H 2.220 -0.938 -1.261", "H -1.041 2.430 1.695", "H -0.340 0.445 1.064", "H 1.578 2.528 -1.319", "H 0.612 2.143 -0.142"], "saddle 4": ["O 1.908 -0.833 1.395", "Ge 0.408 -1.683 0.993", "O -0.702 -1.488 2.336", "O 0.851 -3.323 0.536", "O -0.400 -0.866 -0.422", "Si -1.867 0.477 -0.572", "F -3.088 1.590 -0.704", "F -2.577 -0.312 0.748", "F -2.560 -0.604 -1.636", "F -0.935 1.138 -1.808", "O -0.935 1.469 0.579", "O 1.733 1.784 -2.057", "O 1.463 1.753 0.578", "H 2.697 -1.242 1.000", "H -1.557 -1.133 2.014", "H 0.084 -3.878 0.310", "H 1.708 1.783 -0.394", "H 0.251 1.620 0.581", "H -1.271 1.486 1.488", "H 0.806 1.489 -2.160", "H -0.090 -1.182 -1.289", "H 1.802 0.887 0.913", "H 2.272 1.069 -2.430"], "intermediate 4": ["O 1.777 -1.360 0.838", "Ge 0.064 -1.836 0.891", "O -0.722 -1.480 2.420", "O -0.168 -3.543 0.523", "O -0.689 -0.790 -0.376", "Si -1.789 0.941 -0.206", "F -2.720 2.312 -0.121", "F -2.442 0.262 1.211", "F -2.899 0.087 -1.124", "F -0.981 1.399 -1.617", "O -0.451 1.561 0.720", "O 1.646 1.226 -2.366", "O 1.948 1.201 0.184", "H 2.337 -1.804 1.498", "H -1.454 -0.845 2.267", "H 0.459 -3.878 -0.140", "H 1.961 1.229 -0.839", "H 0.932 1.395 0.436", "H -0.606 1.600 1.674", "H 1.953 2.024 -2.826", "H -0.905 -1.266 -1.197", "H 2.073 0.243 0.443", "H 0.673 1.321 -2.294"], "saddle 5": ["O 1.881 -1.199 0.860", "Ge 0.213 -1.842 0.875", "O -0.650 -1.476 2.372", "O 0.186 -3.606 0.755", "O -0.488 -0.981 -0.512", "Si -1.858 1.303 -0.070", "F -2.802 2.615 0.119", "F -2.388 0.474 1.311", "F -2.828 0.315 -0.971", "F -1.101 1.782 -1.489", "O -0.412 1.679 0.749", "O 1.363 1.195 -2.584", "O 1.940 1.240 -0.086", "H 2.393 -1.392 1.663", "H -1.324 -0.782 2.215", "H 0.762 -3.944 0.048", "H 1.833 1.179 -1.106", "H 0.994 1.493 0.254", "H -0.424 1.483 1.698", "H 1.424 0.316 -2.991", "H -1.188 -1.488 -0.955", "H 2.065 0.302 0.259", "H 0.409 1.335 -2.414"], "the products' complex": ["O 1.496 -0.628 -0.967", "Ge 1.331 1.095 -1.356", "O -0.416 1.328 -1.699", "O 1.907 2.153 -0.066", "O 2.322 1.527 -2.750", "Si -0.172 -0.133 2.714", "F 0.254 -1.216 3.852", "F 0.582 -1.100 1.535", "F -0.891 0.841 3.879", "F 0.903 1.064 2.378", "O -1.604 -0.272 1.863", "O -1.971 -0.491 -0.688", "O -0.559 -2.334 -1.731", "H 1.225 -0.805 -0.036", "H -0.687 2.259 -1.773", "H 1.598 1.852 0.811", "H -0.467 -3.155 -1.222", "H -1.456 0.293 -1.071", "H -2.360 0.191 2.256", "H -1.827 -0.459 0.319", "H 1.979 1.162 -3.583", "H 0.290 -1.849 -1.603", "H -1.478 -1.322 -1.061"], "saddle 6": ["O 2.030 -0.954 0.621", "Ge 0.425 -1.732 0.768", "O -0.327 -1.547 2.357", "O 0.739 -3.450 0.470", "O -0.630 -0.930 -0.399", "Si -1.921 1.434 0.412", "F -2.776 2.744 0.865", "F -2.040 0.586 1.879", "F -3.113 0.453 -0.176", "F -1.554 1.882 -1.145", "O -0.307 1.822 0.824", "O 0.664 0.124 -2.638", "O 1.723 1.335 -0.576", "H 2.687 -1.237 1.279", "H -0.959 -0.798 2.353", "H -0.041 -4.006 0.638", "H 0.100 0.626 -3.249", "H 0.872 1.613 -0.034", "H -0.062 1.616 1.739", "H 1.261 -0.399 -3.198", "H -0.184 -0.673 -1.239", "H 2.034 0.507 -0.091", "H 1.379 0.982 -1.459"]}, "notes_on_the_results": {"doubts": ["For saddle 6: the surface is so flat that the vibrations don't confirm it as a saddle."]}, "run_times": ["search by a learned potential (OrbMol-v2) plus a model of solvation, 3 runs (11 to 23 atoms): 102 to 949 s each on 16 vCPUs (AMD EPYC, Intel Xeon).", "convergence of saddles, with the descents to their ends, by B3LYP-D4 in C-PCM water, in PySCF, 6 runs (23 atoms): 408 to 929 s each on 8 vCPUs (AMD EPYC, Intel Xeon).", "relaxation of the lowest candidates by B3LYP-D4 in C-PCM water, in PySCF, 7 runs (12 to 23 atoms): 245 to 647 s each on 8 vCPUs (AMD EPYC, Intel Xeon).", "vibrations by B3LYP-D4 in C-PCM water, in PySCF, 13 runs (12 to 23 atoms): 123 to 1,223 s each on 16 vCPUs (AMD EPYC, Intel Xeon).", "relaxation of the lowest candidates by B3LYP-D4 in C-PCM water, in PySCF, 4 runs (2 to 11 atoms): 12 to 117 s each on 4 vCPUs (AMD EPYC, Intel Xeon).", "vibrations by B3LYP-D4 in C-PCM water, in PySCF, 4 runs (2 to 11 atoms): 7 to 126 s each on 4 vCPUs (AMD EPYC).", "search by a learned potential (OrbMol-v2) plus a model of solvation, 3 runs (2 to 9 atoms): 11 to 198 s each on 4 vCPUs (AMD EPYC, Intel Xeon).", "def2-TZVPD single points in PySCF, in four functionals in SMD water, and in ωB97M-V also in C-PCM and a vacuum, 12 runs (23 atoms): 429 to 648 s each on 8 vCPUs (AMD EPYC, Intel Xeon).", "def2-TZVPD single points in PySCF, in four functionals in SMD water, and in ωB97M-V also in C-PCM and a vacuum, 5 runs (2 to 12 atoms): 11 to 224 s each on 4 vCPUs (AMD EPYC, Intel Xeon)."]}